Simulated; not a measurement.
{"formula": "SrAu(SeO3)2", "space_group": "C2/c", "property": "orbital make-up of the electronic states", "method": {"name": "r²SCAN, with Löwdin's projections of the states", "program": "our DFT code", "known_error": "In our tests on 61 crystals, our DFT code and VASP agreed within 0.05 eV on a centre and 1 point on a share nine times in ten, but another choice of orbitals often changes a share by 10 to 60% of itself, and typically moves a centre by 0.1 eV, or by 0.3 for an early metal's d and 0.7 for a metal's p."}, "notes": ["Our DFT code projects the states on free atoms' orbitals, made orthogonal by Löwdin's method, and our own script averages over energy, so counts and shares are approximate.", "A shell's centre is the mean energy of the middle 80% of its filled states, over all its element's atoms, and its marks are the means around their 10% and 90% points. Its count includes its share of the bonds, so a formally empty shell has one too.", "What a shell has below the lowest energy that is counted, as in the 2s bands of N, O and F, is left out, so its count can be short.", "Energies are from the valence-band top, and states are counted down to −12 eV. A shell may have gaps between its marks, so its centre is a mean and needn't be a level. Weight in a distant band can pull a mark far out, and the centre too.", "The shares of the highest filled and the lowest empty state are means over any states that are degenerate with them. Those within 0.3 eV can differ, since a flatter band nearby can outweigh that state.", "The rest of the states lies in shells that aren't named, such as most elements' outer s, or in no orbital, as between the atoms. Most metals' empty p shells aren't projected on, so their neighbours' counts and shares take in part of that weight.", "The empty d shell of Sr is projected on for the shares, and not for the counts.", "The d shell of Sr is wide enough to take in part of the neighbours' states, so its weight in the filled states can be too high.", "These states are calculated without spin–orbit coupling, which would split Au 5d and Se 4p.", "The remaining notes are on the crystal's structure and ground state.", "r²SCAN can choose the wrong magnetic order, or give one to a crystal that really has none."], "caution": "The crystal's structure or ground state is in some doubt; see the notes after the results.", "structure": {"cell": {"a": 7.992, "b": 5.337, "c": 15.568, "beta": 92.09}, "sites": [["Sr", "4e", 0, 0.0622, 0.25], ["Au", "4a", 0, 0, 0], ["Se", "8f", 0.1328, 0.4995, 0.1033], ["O", "8f", 0.0304, 0.2178, 0.6146], ["O", "8f", 0.0376, 0.2981, 0.4071], ["O", "8f", 0.1941, 0.4411, 0.2049]], "relaxed_in": "r²SCAN", "starting_structure": "a calculated one from the Open Quantum Materials Database"}, "values": {"filled_shells": {"Au 5d": {"electrons_per_atom": 9.2, "centre_eV": -3.58, "lower_mark_eV": -6.2, "upper_mark_eV": -1.6}, "Se 4p": {"electrons_per_atom": 2.1, "centre_eV": -5.98, "lower_mark_eV": -7.5, "upper_mark_eV": -2.3}, "O 2p": {"electrons_per_atom": 4.9, "centre_eV": -3.91, "lower_mark_eV": -7.0, "upper_mark_eV": -1.8}}, "shares_within_0.3_eV_of_the_valence_band_top_percent": {"O 2p": 52, "Au 5d": 41, "Sr 4d": 1, "Se 4p": 1, "the rest": 5}, "shares_within_0.3_eV_of_the_conduction_band_bottom_percent": {"Au 5d": 49, "O 2p": 43, "Se 4p": 1, "Sr 4d": 1, "the rest": 6}, "shares_of_the_highest_filled_state_percent": {"O 2p": 53, "Au 5d": 40, "Sr 4d": 1, "Se 4p": 1, "the rest": 5}, "shares_of_the_lowest_empty_state_percent": {"Au 5d": 49, "O 2p": 41, "Se 4p": 2, "Sr 4d": 1, "the rest": 7}}, "ground_state": {"method": "r²SCAN", "program": "our DFT code", "energy_above_hull_meV_per_atom": 89, "magnetic_order": "antiferromagnetic"}, "notes_on_the_results": {"notes": ["The remaining notes are on the crystal's structure and ground state.", "Without a U, the gap in r²SCAN of a compound with moments on an open d shell can be several times too narrow."]}, "run_times": {"this_property": ["Our DFT code, r²SCAN single point with density of states, 2 runs (40 atoms, 54 k-points, 336-point k-mesh for the density of states, spin-polarised): 4.2 to 4.7 min each on 16 vCPUs (AMD EPYC).", "Of these, the runs added for the analysis of the shells (methods run: r²SCAN) used 67 vCPU-minutes.", "Of these, the runs added for the analysis of the band edges (methods run: r²SCAN) used 75 vCPU-minutes.", "A calculation may also rest on runs that weren't added for it."]}}